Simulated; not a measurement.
{"formula": "ZrPdGa2", "space_group": "P4/mmm", "property": "Bader charges", "method": {"name": "r²SCAN, with Bader's analysis of the density", "program": "our DFT code", "known_error": "In our tests on over 100 crystals, our DFT code's and VASP's mean charges of an element differed by 0.01 e in the median, and by about 0.3 e at most, in perchlorates, where our DFT code's match a calculation with all the electrons."}, "notes": ["A Bader charge is not an oxidation state: in a salt it's usually smaller, and in an alloy it also counts how the atoms share the space.", "Our own script averages the atoms' charges, and gives any maximum of the density on a bond between two like atoms of a non-metal or metalloid to those atoms.", "Electrons between the atoms, as in an electride, count as an atom's unless the density has a maximum there."], "caution": "The crystal's structure or ground state is in some doubt; see the notes after the results.", "values": {"mean_charges_e": {"Zr": 1.49, "Pd": -0.95, "Ga": -0.27}, "mean_basin_volumes_Å3": {"Zr": 13.9, "Pd": 19.8, "Ga": 16.6}}, "structure": {"cell": {"a": 4.075, "c": 4.03}, "sites": [["Zr", "1a", 0, 0, 0], ["Pd", "1c", 0.5, 0.5, 0], ["Ga", "2e", 0, 0.5, 0.5]], "relaxed_in": "r²SCAN", "starting_structure": "a calculated one from the Alexandria database"}, "ground_state": {"method": "r²SCAN", "program": "our DFT code", "energy_above_hull_meV_per_atom": 99, "magnetic_order": "none"}, "notes_on_the_results": {"notes": ["The remaining notes are on the crystal's structure and ground state.", "The crystal lies 99 meV per atom above another structure of this formula, one from Alexandria in space group Pnma."]}, "run_times": {"this_property": ["Our DFT code, r²SCAN single point with Bader charges (4 atoms, 3,168 k-points): 24 s on 4 vCPUs (Intel Xeon)."]}}